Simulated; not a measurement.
{"formula": "Pb2Nb2O3(SeO3)4", "space_group": "C2/c", "property": "relaxed structure and ground state", "method": {"name": "r²SCAN+rVV10", "program": "dft", "spin_orbit_shift_from": {"band gap": "r²SCAN+rVV10+SOC", "formation energy": "r²SCAN+rVV10+SOC"}, "in_general": "The crystal is relaxed with density functional theory in a plane-wave PAW code, using r²SCAN+rVV10, with spin. That is r²SCAN, a meta-GGA functional, with the nonlocal rVV10 term for dispersion forces. DFT starts from a learned potential's guess (PET-MAD or PET-OMat) where that lies near the starting structure, and from the starting structure too where the guess goes far. A few collinear magnetic orders are tried wherever a moment survives, and the relaxation keeps the starting symmetry unless such an order lowers it. All this is at 0 K, for perfectly ordered crystals, without zero-point energy, spin–orbit coupling or a Hubbard U."}, "values": {"volume_Å3_per_atom": 15.35, "density_g_per_cm3": 5.44, "formation_energy_eV_per_atom": -1.617, "cohesive_energy_eV_per_atom": 4.8, "band_gap_eV": 2.97, "least_direct_gap_eV": 3.0, "formation_energy_with_spin_orbit_eV_per_atom": -1.585, "band_gap_with_spin_orbit_eV": 2.93, "magnetic_order": "none"}, "structure": {"cell": {"a": 26.543, "b": 6.976, "c": 7.647, "beta": 94.26}, "sites": [["Pb", "8f", 0.2026, 0.1143, 0.3108], ["Nb", "8f", 0.0713, 0.4917, 0.2381], ["Se", "8f", 0.0788, 0.0685, 0.513], ["Se", "8f", 0.1888, 0.3896, 0.9388], ["O", "4e", 0, 0.4961, 0.25], ["O", "8f", 0.0743, 0.2252, 0.6877], ["O", "8f", 0.0753, 0.2191, 0.3331], ["O", "8f", 0.0759, 0.4246, 0.0119], ["O", "8f", 0.14, 0.0135, 0.5293], ["O", "8f", 0.1489, 0.4951, 0.2844], ["O", "8f", 0.2173, 0.2324, 0.8113], ["O", "8f", 0.2342, 0.4372, 0.4531]], "relaxed_in": "r²SCAN+rVV10", "starting_structure": "a measured one from the Crystallography Open Database", "before_relaxation": {"space_group": "C2/c", "cell": {"a": 26.493, "b": 7.001, "c": 7.686, "beta": 94.5}, "sites": [["Pb", "8f", 0.2024, 0.1119, 0.3125], ["Nb", "8f", 0.071, 0.4913, 0.2371], ["Se", "8f", 0.0787, 0.0733, 0.5139], ["Se", "8f", 0.1888, 0.391, 0.938], ["O", "4e", 0, 0.4969, 0.25], ["O", "8f", 0.074, 0.2281, 0.6875], ["O", "8f", 0.0751, 0.2215, 0.3364], ["O", "8f", 0.0747, 0.4265, 0.0152], ["O", "8f", 0.1396, 0.0171, 0.532], ["O", "8f", 0.1481, 0.4935, 0.2856], ["O", "8f", 0.2171, 0.2339, 0.8131], ["O", "8f", 0.2345, 0.4374, 0.4517]]}}, "measured": ["Measured at an unlisted temperature: a = 26.493 Å, b = 7.001 Å, c = 7.686 Å and β = 94.50° (Li et al., Inorganic Chemistry, 2010; COD 4315915). The relaxed volume is 0.6% smaller. In the measured cell, the relaxed fractional coordinates put every atom within 0.05 Å of its measured place."], "notes_on_the_results": {"notes": ["Relaxed Pb₂Nb₂O₃(SeO₃)₄: space group C2/c, 46 atoms in the primitive cell, 15.35 Å³ per atom, 5.44 g/cm³", "Neighbours: Pb has 8 O at 2.40 to 3.01 Å [1 more O at 3.47 Å]. Nb has 6 O at 1.81 to 2.17 Å [NbO₆ octahedron, uneven bonds, angles 81 to 101°]. Se1 and Se2 have 3 O at 1.66 to 1.74 Å [SeO₃ trigonal pyramid]. O1 has 2 Nb at 1.90 Å (178° apart). O2 and O3 have 1 Se at 1.73 to 1.74 Å and 1 Nb at 2.01 to 2.04 Å (Se–O–Nb 140 to 148°). O4 has 2 Nb at 1.81 and 2.17 Å (149° apart). O5 and O7 have 1 Se at 1.66 to 1.68 Å and 2 Pb at 2.45 to 2.77 Å. O6 has 1 Se at 1.73 Å, 1 Nb at 2.06 Å (Se–O–Nb 133°) and 1 Pb at 3.01 Å. O8 has 1 Se at 1.70 Å and 3 Pb (1 at 2.40, 1 at 2.61 and 1 at 2.99 Å). The shortest Nb–Nb distance is 3.80 Å.", "Formation energy: −1.617 eV per atom, from fcc Pb (space group Fm-3m), bcc Nb (space group Im-3m), trigonal Se (space group P3_121) and O₂ molecules.", "Magnetism: no moments survive from a start with parallel spins.", "Band gap (r²SCAN+rVV10): 2.97 eV, indirect, from a point near k = (0.29, 0.4, −0.16) to a point near k = (0, 0.2, 0). At their nearest, the two edges' k-points lie 0.23 Å⁻¹ apart. The least direct gap is 3.00 eV, at a point near k = (0.13, 0.36, −0.13). Here k is in the reciprocal axes of the conventional cell.", "Band gap in r²SCAN+rVV10, with spin–orbit coupling: 2.93 eV, against 2.97 eV without it. With it the least direct gap is 2.96 eV.", "In r²SCAN+rVV10 the coupling raises the formation energy by 0.032 eV per atom, to −1.585."]}, "run_times": {"this_calculation": ["The learned potential PET-MAD, first guess at the structure, which DFT may not use (46 atoms): 17 s on 4 vCPUs (AMD EPYC).", "r²SCAN+rVV10 single point, 3 runs (46 atoms): from 15 s (15 k-points) to 1.9 min (64 k-points) on 16 vCPUs (Intel Xeon), summing to 2.4 min.", "r²SCAN+rVV10 relaxation (46 atoms, 15 k-points, 9 steps): 26 s on 16 vCPUs (Intel Xeon).", "r²SCAN+rVV10 single point with band energies, 3 runs (46 atoms, 15 k-points): from 56 s (bands at 30 k-points) to 2.4 min (bands at 46 k-points) on 16 vCPUs (Intel Xeon), summing to 5.3 min.", "r²SCAN+rVV10+SOC single point with band energies (46 atoms, 15 k-points, bands at 14 k-points): 3.0 min on 16 vCPUs (AMD EPYC).", "Together these used 3.0 vCPU-hours."]}}